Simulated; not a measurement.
{"formula": "Co3SnC", "space_group": "Pm-3m", "property": "Bader charges", "method": {"name": "r²SCAN, with Bader's analysis of the density", "program": "our DFT code", "known_error": "In our tests on over 100 crystals, our DFT code's and VASP's mean charges of an element differed by 0.01 e in the median, and by about 0.3 e at most, in perchlorates, where our DFT code's match a calculation with all the electrons."}, "notes": ["A Bader charge is not an oxidation state: in a salt it's usually smaller, and in an alloy it also counts how the atoms share the space.", "Our own script averages the atoms' charges, and gives any maximum of the density on a bond between two like atoms of a non-metal or metalloid to those atoms.", "Electrons between the atoms, as in an electride, count as an atom's unless the density has a maximum there.", "The values leave out spin–orbit coupling.", "The remaining notes are on the crystal's structure and ground state.", "r²SCAN puts the magnetic metals Cr, Fe and Co too low in energy beside many of their compounds, so one that has been made can seem unstable, most of all where that element is among its competing phases. r²SCAN puts grey tin, the reference for Sn, about 0.1 eV per atom too far below white tin, the metal (against the real difference in Mehl et al., arXiv:2010.07168). So a metal's formation energy can be about 0.1 eV too high for each Sn atom, as our fit to measured intermetallics also finds, with a wide scatter. That changes its energy above the hull only where elemental Sn is a competing phase.", "r²SCAN can give a metal moments that are too large, or that the real one lacks, and can choose the wrong order."], "structure": {"cell": {"a": 3.825}, "sites": [["Co", "3c", 0, 0.5, 0.5], ["Sn", "1a", 0, 0, 0], ["C", "1b", 0.5, 0.5, 0.5]], "relaxed_in": "r²SCAN", "starting_structure": "a calculated one from the Materials Project"}, "values": {"mean_charges_e": {"Co": 0.24, "Sn": 0.49, "C": -1.2}, "mean_basin_volumes_Å3": {"Co": 10.5, "Sn": 16.2, "C": 8.3}}, "ground_state": {"method": "r²SCAN", "program": "our DFT code", "energy_above_hull_meV_per_atom": 148, "magnetic_order": "ferromagnetic"}, "run_times": {"this_property": ["Our DFT code, r²SCAN single point with Bader charges (5 atoms, 1,458 k-points, spin-polarised): 25 s on 4 vCPUs (AMD EPYC)."]}}